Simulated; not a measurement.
{"property": "adsorption energy", "adsorbate": "HfCp(NMe2)3", "adsorbate_name": "(cyclopentadienyl)tris(dimethylamido)hafnium", "adsorbate_formula": "C11H23HfN3", "surface": "TiN(111), with a full layer of NH in the places of the next N", "series": ["Adsorption of compounds of Hf on TiN(111), with a full layer of NH in the places of the next N, changing the ligands", "Adsorption of HfCp(NMe2)3 on NHx-ended nitrides, changing the nitride", "Adsorption of HfCp(NMe2)3 on TiN(111), changing how the surface is ended"], "definition": "The energy of the slab with one adsorbate, less those of the relaxed clean slab and the free adsorbate, so that a negative one means binding. It has no zero-point, thermal or spin–orbit term.", "method": "Plane-wave PAW DFT, with a dipole correction and Gaussian smearing of 0.2 eV, extrapolated to none. r²SCAN+rVV10 relaxed the slabs at a cutoff of 570 eV with a shifted 2×2 mesh, and their energies are single points with a shifted 3×3 mesh. rev-vdW-DF2 and vdW-DF2 each relaxed the lowest structure and its references again, with no search of its own (so a looser form may be lower in it) and with the slab scaled to its own lattice, at 510 eV (570 for vdW-DF2). The free adsorbate is in a box, at Γ with 0.01 eV of smearing, relaxed from a conformer that the learned potential OrbMol chose. The DFT code's cutoffs are the middle of a smooth edge, and its single points have its search for lower electronic states. The slab's runs have no spin.", "slab": "The slab was cut from the bulk crystal, with 7 atomic layers, of which 4 are Ti. The lowest 3 are held at the bulk's places. A held layer of O covers its back. Its pattern was then repeated in a wider cell. Its cell has 76 Ti, 76 N, 19 H and 19 O, and one adsorbate on one side, which is 0.68 per nm².", "search": "The learned potential PET-MAD with D3 and another learned potential proposed poses from 240 starts and 48 further moves. DFT took a few steps in 14 trials, and went on to relax 4. The search was for the whole molecule, and didn't look for its reactions, whose products may lie much lower. A further search with PET-MAD, from 80 more starts, let the molecule's ligands slip on its metal, and DFT's trials include its best whole poses. Starts were put in contact, so a barrier may lie between the gas and a structure here.", "known_errors": "This sort of face wasn't checked against measurements. On others r²SCAN+rVV10 mostly bound small adsorbates too strongly, with mean errors of 23% for atoms, radicals and CO on bare metals, 31% for other molecules there and 41% on bare conducting compounds. Against the RPA on its own structures, on Cu, Ru, Mo and TiN, r²SCAN+rVV10 bound molecules more strongly by 0.42 eV on average (44%, in 38 cases), and atoms and radicals by 0.45 eV (12%, in 17). rev-vdW-DF2 did so by 21% and 13%. In 70 random cases, two searches that were at least as thorough as this one differed by over 0.05 eV in five (by up to 1.2 eV, or about 50%), and in a sixth only one of them found a minimum with the molecule whole. So a lower structure is missed in a few per cent or more. In 25 cases, 1.3 to 2 times the area moved the energy by 0.02 eV on average (1%), and 0.19 at most. On ten metallic faces two more held layers moved CO's and O's energies by 0.06 eV on average (2%), and by 0.13 at most.", "notes": ["The full, ordered layer is an idealised ending."], "adsorption_energy_eV": {"r²SCAN+rVV10": -0.88, "rev-vdW-DF2": -0.72, "vdW-DF2": -0.72}, "agreement": "The 3 functionals agree on the sign. They span 0.16 eV, or 18% of r²SCAN+rVV10's value.", "log10_of_the_desorption_rate_per_s": {"about": "Only an estimate, which takes the binding energy for the barrier. Its prefactor of 1e16 per second is assumed, and could be off by two or three powers of ten. Each 0.1 eV of error in the energy is about another, and r²SCAN+rVV10 mostly binds too strongly, so the true rate is probably higher, and may lie outside the range. A reaction may come first.", "150 °C": {"r²SCAN+rVV10": 6, "range_over_the_functionals": [6, 7]}, "300 °C": {"r²SCAN+rVV10": 8, "range_over_the_functionals": [8, 10]}}, "in_r²SCAN+rVV10": {"geometry": {"about": "A bond here is a distance within 0.4 Å of the sum of two covalent radii, or 0.3 Å with H.", "binding": "No atom of it is within bonding distance of the surface, and it has no ordinary hydrogen bond.", "pair_that_comes_nearest_to_a_bond_ang": {"adsorbate H to surface H": 2.0}, "height_of_its_lowest_C_over_the_outermost_N_ang": 3.15, "its_most_changed_bonds_free_and_adsorbed_ang": {"Hf–C": [[2.559, 2.514], [2.535, 2.49], [2.537, 2.551], [2.512, 2.507]], "Hf–N": [[2.042, 2.063], [2.036, 2.047], [2.047, 2.043]]}, "largest_move_in_the_slab_but_for_H_ang": {"Ti": 0.03}, "shortest_distance_to_its_periodic_images_ang": 6.41}, "parts_of_the_energy_eV": {"straining_the_slab": 0.04, "straining_the_adsorbate": 0.05, "between_its_periodic_images_without_the_slab": -0.01, "joining_the_two_in_those_shapes": -0.96}, "rVV10's_term_within_the_whole_eV": -0.71, "bader_charges_e": {"net_on_the_adsorbate's_atoms": 0.0}, "dipole_of_the_free_adsorbate_debye": 0.21, "work_function_clean_and_covered_eV": [2.49, 2.53], "structure": {"about": "In Å, from the slab's nearest atom, with z along the outward normal.", "cell_ang": [[13.02, 0.0, 0.0], [-6.51, 11.276, 0.0], [0.0, 0.0, 34.0]], "adsorbate": ["Hf -3.98 -0.25 3.36", "C -5.75 1.15 2.16", "C -6.23 0.88 3.47", "C -5.38 1.54 4.39", "C -4.37 2.21 3.65", "C -4.61 1.98 2.27", "H -6.16 0.79 1.23", "H -7.08 0.27 3.72", "H -5.47 1.53 5.46", "H -3.57 2.80 4.07", "H -4.01 2.33 1.45", "C -4.31 -3.25 3.10", "N -4.93 -1.98 2.76", "C -6.23 -2.23 2.19", "H -5.00 -3.87 3.71", "H -4.06 -3.84 2.20", "H -3.40 -3.11 3.68", "H -6.70 -1.31 1.83", "H -6.17 -2.92 1.33", "H -6.91 -2.69 2.92", "C -2.16 -0.53 5.90", "N -3.39 -0.86 5.22", "C -4.34 -1.46 6.13", "H -1.44 -0.10 5.19", "H -2.31 0.20 6.71", "H -1.70 -1.42 6.35", "H -4.61 -0.78 6.96", "H -5.27 -1.72 5.60", "H -3.95 -2.38 6.58", "C -1.31 1.18 2.30", "N -2.12 0.01 2.55", "C -1.33 -1.20 2.34", "H -0.96 1.22 1.25", "H -1.87 2.10 2.49", "H -0.41 1.19 2.94", "H -1.93 -2.10 2.51", "H -0.47 -1.24 3.03", "H -0.94 -1.25 1.32"], "nearest_atoms_of_the_slab": ["H 0.00 0.00 0.00", "H -4.81 -3.54 0.01", "H -7.68 -2.36 0.01", "H -2.57 -1.76 0.02", "H -5.64 2.49 0.00", "H -5.13 -0.69 0.01", "H -2.83 1.08 0.02", "H -0.41 3.02 0.02", "H -8.06 0.63 0.02", "H 0.27 -2.97 0.02", "H -3.18 4.22 0.02", "N -0.09 0.01 -1.01", "N -4.88 -3.54 -1.00", "N -5.23 -0.58 -0.99", "N -7.64 -2.36 -1.00", "N -5.58 2.40 -1.01", "N -2.50 -1.77 -1.00", "N -7.98 0.61 -0.99", "N -0.43 2.98 -0.99", "N -2.84 1.19 -0.98", "H -7.28 -5.33 0.02", "H -2.15 -4.74 0.02", "N 0.25 -2.95 -1.00", "N -3.18 4.17 -0.99", "H -4.54 -6.51 0.02", "Ti -6.60 -3.74 -2.06", "N -7.29 -5.32 -0.99", "H 2.31 1.80 0.02"]}}, "as_the_other_functionals_relaxed_it": {"rev-vdW-DF2": {"lattice_longer_by_percent": 0.1, "distance_from_its_H_to_H_ang": 2.05}, "vdW-DF2": {"lattice_longer_by_percent": 2.5, "distance_from_its_H_to_H_ang": 2.1}}, "orbital_levels_from_the_vacuum_eV": {"about": "An empty level within 1.2 eV of the vacuum is left out.", "r²SCAN+rVV10": {"free_adsorbate": {"highest_filled": -4.55}}}, "runs_below": "They are those on the slab with its adsorbate, and any that ran out of memory. The references' had like inputs, and are left out with their warnings. The first steps were stopped after six on purpose, which the DFT code can call a failure.", "run_times": ["run in the DFT code that needed more memory, 11 runs: 83 to 479 s each on 8 vCPUs (AMD EPYC, Intel Xeon).", "relaxations with a learned potential, and not DFT (228 atoms): 67 s on one shared H100.", "search for poses with the learned potential PET-MAD-S 1.6.0 and D3, 2 runs (228 atoms): 3,290 to 3,959 s each on 16 vCPUs (AMD EPYC).", "r²SCAN+rVV10 first steps from several poses in the DFT code, 4 runs (228 atoms): 1,244 to 2,321 s each on 16 vCPUs (AMD EPYC).", "r²SCAN+rVV10 relaxation, 5 runs (228 atoms): 260 to 1,584 s each on 16 vCPUs (AMD EPYC).", "r²SCAN+rVV10 single point, 4 runs (228 atoms): 465 to 733 s each on 32 vCPUs (AMD EPYC).", "rev-vdW-DF2 relaxation (228 atoms): 747 s on 16 vCPUs (AMD EPYC).", "rev-vdW-DF2 single point (228 atoms): 184 s on 32 vCPUs (AMD EPYC).", "vdW-DF2 relaxation (228 atoms): 803 s on 16 vCPUs (AMD EPYC).", "vdW-DF2 single point (228 atoms): 177 s on 32 vCPUs (AMD EPYC)."]}